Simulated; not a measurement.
{"formula": "LaAg3S3", "space_group": "R-3", "property": "effective masses", "method": {"name": "r²SCAN without spin–orbit coupling or phonons, as the bare bands' conductivity masses, averaged over each edge's carriers at 300 K", "program": "The DFT code and BoltzTraP2 26.3.1", "known_error": "In our tests against HSE06 with spin–orbit coupling, r²SCAN's mean masses were 8% off for the electrons of 12 semiconductors and 13% off for the holes of nine, which were mostly too light."}, "notes": ["A carrier's mass is the harmonic mean over directions.", "The distance to the next band is the least at one k-point, among the states within 0.1 eV of the edge.", "Spin–orbit coupling splits a degenerate valence top, and can make the holes' density-of-states mass lighter.", "The remaining notes are on the crystal's structure and ground state.", "r²SCAN puts Cu's and Ag's filled d levels too high, so such a compound's gap is typically 0.6 to 1.1 eV too narrow, and can close."], "values": {"electron_mass_mₑ": 0.3, "electron_masses_by_direction_mₑ": {"in the ab plane": 0.32, "along c": 0.26}, "electron_density_of_states_mass_mₑ": 0.29, "effective_density_of_conduction_states_at_300_K_per_cm3": 3.9e+18, "conduction_bottom_at": "Γ", "distance_to_the_next_conduction_band_eV": 1.24, "hole_mass_mₑ": 1.3, "hole_masses_by_direction_mₑ": {"in the ab plane": 1.2, "along c": 1.9}, "hole_density_of_states_mass_mₑ": 3.0, "effective_density_of_valence_states_at_300_K_per_cm3": 1.3e+20, "valence_top_at": "Γ", "distance_to_the_next_valence_band_eV": 0.0}, "structure": {"cell": {"a": 7.349, "c": 20.6}, "sites": [["Ag", "18f", 0.0022, 0.3215, 0.1234], ["La", "6c", 0, 0, 0.3337], ["S", "18f", 0.0016, 0.348, 0.9212]], "relaxed_in": "r²SCAN", "starting_structure": "a calculated one from the Alexandria database"}, "ground_state": {"method": "r²SCAN", "program": "dft", "energy_above_hull_meV_per_atom": 37, "magnetic_order": "none"}, "notes_on_the_results": {"notes": ["Two bands meet at the valence top."]}, "run_times": {"this_property": ["r²SCAN single point with band energies (14 atoms, 3×3×3 k-mesh, bands at 35 k-points): 14 s on 4 vCPUs (AMD EPYC).", "r²SCAN single point with band energies, 5 runs (14 atoms, 3×3×3 k-mesh): from 13 s (bands at 191 k-points) to 23 s (bands at 320 k-points) on 16 vCPUs (AMD EPYC), summing to 94 s.", "BoltzTraP2, band interpolation and Boltzmann transport (14 atoms, 6 bands, 710 irreducible k-points): 24 s on 4 vCPUs (Intel Xeon).", "Together these used 28 vCPU-minutes."]}}